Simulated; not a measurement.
{"formula": "CrFe5Al6", "space_group": "Cmmm", "property": "Bader charges", "method": {"name": "r²SCAN, with Bader's analysis of the density", "program": "our DFT code", "known_error": "In our tests on over 100 crystals, our DFT code's and VASP's mean charges of an element differed by 0.01 e in the median, and by about 0.3 e at most, in perchlorates, where our DFT code's match a calculation with all the electrons."}, "notes": ["Sites are numbered by element in the order of the structure's list, and are given only where an element's atoms differ by 0.05 e or more.", "A Bader charge is not an oxidation state: in a salt it's usually smaller, and in an alloy it also counts how the atoms share the space.", "Our own script averages the atoms' charges, and gives any maximum of the density on a bond between two like atoms of a non-metal or metalloid to those atoms.", "Electrons between the atoms, as in an electride, count as an atom's unless the density has a maximum there.", "The remaining notes are on the crystal's structure and ground state.", "r²SCAN puts the magnetic metals Cr, Fe and Co too low in energy beside many of their compounds, so one that has been made can seem unstable, most of all where that element is among its competing phases.", "r²SCAN can give a metal moments that are too large, or that the real one lacks, and can choose the wrong order."], "caution": "The crystal's structure or ground state is in some doubt; see the notes after the results.", "structure": {"cell": {"a": 3.779, "b": 11.369, "c": 7.274}, "sites": [["Cr", "2a", 0, 0, 0], ["Fe", "2d", 0, 0, 0.5], ["Fe", "4i", 0, 0.3295, 0], ["Fe", "4j", 0, 0.3308, 0.5], ["Al", "4l", 0, 0.5, 0.249], ["Al", "8n", 0, 0.1669, 0.2496]], "relaxed_in": "r²SCAN", "starting_structure": "a calculated one from the Alexandria database"}, "values": {"mean_charges_e": {"Cr": -0.26, "Fe": -0.99, "Al": 0.86}, "charges_of_unlike_sites_e": {"Fe1": -0.98, "Fe2": -1.04, "Fe3": -0.93, "Al1": 0.79, "Al2": 0.9}, "mean_basin_volumes_Å3": {"Cr": 14.3, "Fe": 16.4, "Al": 10.0}}, "ground_state": {"method": "r²SCAN", "program": "our DFT code", "energy_above_hull_meV_per_atom": 35, "magnetic_order": "ferrimagnetic"}, "notes_on_the_results": {"notes": ["The remaining notes are on the crystal's structure and ground state.", "The crystal's relaxation moved far from the starting structure.", "Against the structure on which the magnetic orders were first compared, the lowest one's relaxation strains the crystal by up to 7.0% and shifts atoms by up to 0.07 Å."]}, "run_times": {"this_property": ["Our DFT code, r²SCAN single point with Bader charges (12 atoms, 540 k-points, spin-polarised): 45 s on 16 vCPUs (AMD EPYC)."]}}